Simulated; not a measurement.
{"material": "amorphous Nd₂Si₂O₇ on GaN", "family": "amorphous insulators on GaN and silicon carbide", "design": {"channel": "GaN", "host": "Si", "guest": "Nd", "share": 0.5, "nitrogen": 0}, "what": "one cell of amorphous Nd₂Si₂O₇", "formula": "Nd18O63Si18", "method": "Quenched from the melt with the learned potential PET-MAD, which also gave the vibrations, and relaxed with its cell in r²SCAN (our DFT code). The gap with vibrations is from one snapshot, so its difference from the gap at rest is noisy. A gap is at Γ. It passes over one filled level for every 20 anions, and up to as many empty ones that are spread over fewer than ten atoms. The optical permittivity is from r²SCAN in VASP.", "check_against_measurements": {"summary": "Barriers for holes were compared with 18 photoemission values from three groups, mostly of simple oxides on GaN. A change of insulator within one group's values was 0.63 eV off, against 1.03 eV for predicting no change, but among the metal oxides alone it was hardly better than predicting no change. Barriers for electrons failed the same check (1.6 eV off, no better than no change), and oxynitrides, the interface's own dipole and the other properties are unchecked.", "properties": {"barrier for holes": {"bar": "missed, with an error in a change of 0.63 eV, where 0.5 was allowed and predicting no change gives 1.03", "least_change_taken_as_resolved": "0.65 eV"}}, "failed": {"barrier for electrons": "an error in a change of 1.63 eV, against a bar of 0.50 and 1.60 for predicting no change"}}, "known_limit": "Against 12 measured cases on GaN and SiC, ten of this method's conduction edges were within about 0.8 eV, as often high as low. MgO's was about 3 eV too low, and that of an oxide of Al and Ti 1.5 eV too high. So a change in the barrier for electrons between insulators was no better than predicting none. Where our DFT code holds a lanthanide's 4f shell in the core, it uses pslibrary's PAW files with an added f projector. That projector was set by agreement with VASP, so a repeat in VASP isn't wholly independent.", "caveats": ["The learned potential treated Nd as La. DFT has Nd with its 4f shell in the core, so the edges leave out any 4f levels.", "By our own rule, a cell is partly crystallised if its cations' strongest Bragg peak is over half a perfect crystal's. Glassy ones have 0.15 to 0.4 of it, and some lie between.", "The hybrid's gaps of these glasses can miss those of real films by about 2 eV either way. Silica's is 9.9 eV against a measured 8.9 (Afanas'ev and Stesmans, 2000), and MgO's barriers on GaN are 2.3 eV for holes and 0.1 for electrons, against a measured 1.2 and 2.8 (Supardan and colleagues, 2019)."], "quench_ps": 13.8, "partly_crystallised": false, "density_g_cm3": 4.831, "optical_permittivity_zz": 3.223, "gap_ev": {"r2scan": 4.484, "hse06": 5.504, "dielectric_dependent_pbe0": 6.801, "dielectric_dependent_pbe0_with_vibrations": 6.749}, "cations": {"Nd": {"anions_around": 7.222, "median_bond_angstrom": 2.48}, "Si": {"anions_around": 4.0, "median_bond_angstrom": 1.629}}, "largest_force_left_ev_angstrom": 0.033, "structure_from_learned_potential": {"lattice_angstrom": [[11.425, 0.0, 0.0], [0.0, 11.425, 0.0], [0.0, 0.0, 11.425]], "sites_fractional": [["O", 0.0155, 0.5949, 0.0197], ["Nd", 0.4198, 0.4157, 0.6148], ["Nd", 0.7751, 0.1946, 0.5137], ["Nd", 0.0746, 0.3706, 0.5288], ["O", 0.3789, 0.842, 0.4769], ["O", 0.0444, 0.4994, 0.358], ["O", 0.4516, 0.5494, 0.7659], ["Nd", 0.3954, 0.0394, 0.8682], ["Nd", 0.0856, 0.5269, 0.8355], ["Si", 0.5399, 0.3179, 0.083], ["O", 0.9574, 0.8316, 0.0268], ["O", 0.1235, 0.3327, 0.1695], ["Nd", 0.8044, 0.8129, 0.8852], ["Si", 0.1063, 0.274, 0.0387], ["O", 0.0515, 0.8193, 0.4385], ["O", 0.536, 0.3969, 0.2006], ["O", 0.8656, 0.7553, 0.5846], ["O", 0.253, 0.4945, 0.9537], ["Si", 0.2341, 0.2479, 0.7294], ["O", 0.2719, 0.1676, 0.2161], ["Si", 0.3238, 0.3764, 0.9362], ["Nd", 0.1048, 0.9584, 0.103], ["O", 0.4406, 0.9773, 0.6958], ["O", 0.6972, 0.9348, 0.7567], ["O", 0.2271, 0.7558, 0.0787], ["Si", 0.7503, 0.4385, 0.7154], ["O", 0.6629, 0.375, 0.6242], ["Si", 0.4535, 0.3841, 0.3155], ["O", 0.2088, 0.9142, 0.9028], ["Nd", 0.6822, 0.0786, 0.0823], ["O", 0.4944, 0.7167, 0.1198], ["O", 0.0006, 0.8946, 0.7963], ["Si", 0.266, 0.7838, 0.9493], ["O", 0.4701, 0.2515, 0.3671], ["O", 0.4824, 0.1842, 0.1066], ["O", 0.7568, 0.155, 0.7225], ["O", 0.5963, 0.6991, 0.8978], ["Nd", 0.8217, 0.4592, 0.0159], ["O", 0.2189, 0.1155, 0.7708], ["O", 0.4555, 0.3767, 0.9876], ["O", 0.6728, 0.2947, 0.0466], ["O", 0.1168, 0.3273, 0.7433], ["Si", 0.9053, 0.4693, 0.3335], ["O", 0.0395, 0.5921, 0.6274], ["O", 0.2872, 0.2498, 0.5991], ["O", 0.4876, 0.475, 0.415], ["Nd", 0.3871, 0.8067, 0.2723], ["O", 0.7976, 0.9854, 0.4975], ["O", 0.4042, 0.8073, 0.926], ["Nd", 0.6013, 0.8865, 0.5735], ["O", 0.2437, 0.2696, 0.9916], ["O", 0.3166, 0.391, 0.27], ["Si", 0.2157, 0.2866, 0.2696], ["O", 0.6533, 0.765, 0.4142], ["O", 0.8172, 0.5324, 0.6264], ["O", 0.1193, 0.0279, 0.4687], ["O", 0.807, 0.0517, 0.9201], ["O", 0.8745, 0.3629, 0.4256], ["O", 0.6125, 0.8916, 0.0169], ["Nd", 0.9503, 0.1983, 0.8116], ["O", 0.8057, 0.6668, 0.054], ["O", 0.667, 0.1392, 0.2923], ["O", 0.9869, 0.9641, 0.2753], ["O", 0.5914, 0.1063, 0.8898], ["O", 0.906, 0.6533, 0.7975], ["Si", 0.3826, 0.097, 0.1683], ["Si", 0.909, 0.6416, 0.6549], ["Si", 0.5295, 0.776, 0.0006], ["Si", 0.5442, 0.127, 0.3584], ["O", 0.826, 0.5849, 0.3671], ["Nd", 0.2138, 0.6916, 0.5186], ["Si", 0.7045, 0.0642, 0.8148], ["O", 0.2092, 0.9208, 0.2821], ["Nd", 0.6611, 0.5793, 0.4783], ["O", 0.1598, 0.2631, 0.3908], ["Nd", 0.314, 0.0239, 0.5495], ["O", 0.6106, 0.6823, 0.6639], ["Nd", 0.8531, 0.7952, 0.361], ["O", 0.6769, 0.5134, 0.8142], ["O", 0.3396, 0.3209, 0.8027], ["Nd", 0.9672, 0.9607, 0.5958], ["O", 0.1823, 0.8709, 0.6598], ["O", 0.9581, 0.1823, 0.6082], ["O", 0.4576, 0.0396, 0.2771], ["O", 0.1866, 0.7224, 0.8412], ["O", 0.5471, 0.0775, 0.4886], ["O", 0.2652, 0.6623, 0.3255], ["Si", 0.5741, 0.6131, 0.7828], ["O", 0.0552, 0.144, 0.0287], ["O", 0.3434, 0.998, 0.0806], ["O", 0.2535, 0.5007, 0.5703], ["Si", 0.9413, 0.7009, 0.0827], ["Si", 0.1347, 0.8549, 0.7896], ["Nd", 0.1539, 0.5705, 0.1927], ["O", 0.8812, 0.4372, 0.1975], ["O", 0.0168, 0.3557, 0.9648], ["O", 0.9876, 0.7051, 0.2151], ["O", 0.8511, 0.3785, 0.7952], ["Si", 0.0952, 0.9355, 0.3647]]}, "structure_after_r2scan": {"lattice_angstrom": [[10.95, -0.072, -0.048], [-0.072, 11.127, -0.142], [-0.048, -0.142, 11.597]], "sites_fractional": [["O", 0.0131, 0.591, 0.0183], ["Nd", 0.4238, 0.4104, 0.6189], ["Nd", 0.7752, 0.19, 0.515], ["Nd", 0.0741, 0.3759, 0.5262], ["O", 0.3892, 0.8348, 0.493], ["O", 0.0488, 0.5026, 0.3574], ["O", 0.4399, 0.5505, 0.7671], ["Nd", 0.3812, 0.0527, 0.8716], ["Nd", 0.0777, 0.5267, 0.8343], ["Si", 0.5421, 0.326, 0.0908], ["O", 0.9608, 0.8359, 0.025], ["O", 0.1209, 0.3371, 0.1659], ["Nd", 0.8047, 0.8201, 0.8873], ["Si", 0.1046, 0.269, 0.0386], ["O", 0.0523, 0.813, 0.437], ["O", 0.5391, 0.4059, 0.2095], ["O", 0.8582, 0.753, 0.576], ["O", 0.2491, 0.496, 0.949], ["Si", 0.2302, 0.2485, 0.7271], ["O", 0.265, 0.1629, 0.2174], ["Si", 0.3259, 0.3776, 0.9353], ["Nd", 0.1152, 0.9545, 0.1115], ["O", 0.4429, 0.9874, 0.7041], ["O", 0.6922, 0.9326, 0.7604], ["O", 0.2187, 0.7547, 0.0724], ["Si", 0.7493, 0.4354, 0.7146], ["O", 0.6566, 0.3696, 0.622], ["Si", 0.4551, 0.3847, 0.3221], ["O", 0.203, 0.9177, 0.9024], ["Nd", 0.6918, 0.0888, 0.0815], ["O", 0.4976, 0.7212, 0.1194], ["O", 0.9917, 0.903, 0.7867], ["Si", 0.2627, 0.7844, 0.9474], ["O", 0.473, 0.2473, 0.3643], ["O", 0.485, 0.1888, 0.1138], ["O", 0.7482, 0.1568, 0.7207], ["O", 0.5989, 0.7046, 0.8956], ["Nd", 0.8237, 0.4595, 0.0147], ["O", 0.1943, 0.1185, 0.7721], ["O", 0.4602, 0.3865, 0.9937], ["O", 0.6794, 0.302, 0.0524], ["O", 0.1164, 0.3392, 0.7352], ["Si", 0.904, 0.4681, 0.3304], ["O", 0.0457, 0.5962, 0.6281], ["O", 0.2917, 0.2413, 0.6018], ["O", 0.4929, 0.4724, 0.4275], ["Nd", 0.42, 0.7971, 0.2939], ["O", 0.7944, 0.9777, 0.4943], ["O", 0.4059, 0.8142, 0.9274], ["Nd", 0.6001, 0.884, 0.5791], ["O", 0.2478, 0.2653, 0.9912], ["O", 0.3134, 0.3926, 0.2771], ["Si", 0.2067, 0.286, 0.2708], ["O", 0.6321, 0.764, 0.4052], ["O", 0.8181, 0.5279, 0.6246], ["O", 0.1276, 0.0246, 0.4702], ["O", 0.8104, 0.062, 0.916], ["O", 0.8693, 0.3635, 0.424], ["O", 0.6273, 0.8962, 0.0229], ["Nd", 0.9526, 0.1939, 0.8073], ["O", 0.7986, 0.6678, 0.0482], ["O", 0.6784, 0.1325, 0.2961], ["O", 0.9909, 0.9607, 0.2778], ["O", 0.5845, 0.1101, 0.8971], ["O", 0.904, 0.6621, 0.7924], ["Si", 0.3818, 0.0953, 0.1673], ["Si", 0.9094, 0.6456, 0.6526], ["Si", 0.5337, 0.7815, 0.003], ["Si", 0.548, 0.1198, 0.3554], ["O", 0.824, 0.5883, 0.3642], ["Nd", 0.2186, 0.6884, 0.5134], ["Si", 0.6975, 0.0678, 0.8162], ["O", 0.2246, 0.9111, 0.2871], ["Nd", 0.6658, 0.5811, 0.4833], ["O", 0.144, 0.2592, 0.3865], ["Nd", 0.3209, 0.0215, 0.5549], ["O", 0.606, 0.6805, 0.6629], ["Nd", 0.8491, 0.7978, 0.3589], ["O", 0.6728, 0.5114, 0.8119], ["O", 0.3458, 0.3128, 0.805], ["Nd", 0.9732, 0.958, 0.5903], ["O", 0.1826, 0.8685, 0.6595], ["O", 0.9598, 0.1768, 0.6059], ["O", 0.4603, 0.0303, 0.2699], ["O", 0.1807, 0.7214, 0.8368], ["O", 0.5436, 0.0707, 0.484], ["O", 0.2797, 0.6579, 0.3258], ["Si", 0.5692, 0.6156, 0.7826], ["O", 0.0527, 0.1346, 0.0342], ["O", 0.3391, 0.0012, 0.0717], ["O", 0.2563, 0.4947, 0.5572], ["Si", 0.9396, 0.7034, 0.0795], ["Si", 0.1301, 0.8566, 0.7868], ["Nd", 0.154, 0.5733, 0.1932], ["O", 0.8799, 0.4353, 0.196], ["O", 0.0139, 0.3477, 0.9597], ["O", 0.9853, 0.7087, 0.2114], ["O", 0.8571, 0.3806, 0.793], ["Si", 0.104, 0.9298, 0.3645]]}, "run_times": ["r²SCAN and HSE06 on the channel's crystal in our DFT code (4 atoms): 11 s on 16 vCPUs (Intel Xeon).", "melt, quench and vibrations of the glass with PET-MAD, 6 runs (99 atoms): 1,930 to 2,028 s each on 4 vCPUs (AMD EPYC).", "r²SCAN relaxation of the glass in our DFT code, 6 runs (99 atoms): 196 to 910 s each on 16 vCPUs (Intel Xeon).", "levels of the glass in our DFT code, once with HSE06 and twice with dielectric-dependent PBE0, 6 runs (99 atoms): 244 to 533 s each on 16 vCPUs (Intel Xeon).", "melt and quench of the insulator on the channel with PET-MAD, 10 runs (287 atoms): 905 to 2,246 s each on 16 vCPUs (AMD EPYC, Intel Xeon).", "r²SCAN relaxation of the stack in our DFT code, 10 runs (377 atoms): 560 to 1,309 s each on 16 vCPUs (Intel Xeon)."]}